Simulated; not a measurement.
{"formula": "CoPdO2", "space_group": "R-3m", "property": "the elastic constants, and the bulk, shear and Young's moduli", "method": {"name": "small strains, starting from the crystal as relaxed in revPBE+D3", "program": "our DFT code", "run_in": "revPBE+D3", "as_run": ["Our DFT code strained the relaxed crystal, in revPBE+D3."], "by_quantity": ["bulk modulus: revPBE+D3, Hill's mean"], "in_general": "The cell is strained slightly along each independent direction, its atoms are relaxed, and the elastic constants are read from the stresses, in the ground state's own method and magnetic order. The moduli are Hill's means for a dense polycrystal at 0 K. They say how a perfect crystal gives at first, and nothing of when it yields or breaks. Our DFT code, VASP or ABINIT gives the forces and stresses, and our own scripts fit the constants to them. Outside our DFT code they also relax the atoms, and they correct VASP's stress for its cutoff."}, "notes": ["Our DFT code strained the relaxed crystal, in revPBE+D3."], "structure": {"cell": {"a": 2.829, "c": 17.809}, "sites": [["Co", "3a", 0, 0, 0], ["Pd", "3b", 0, 0, 0.5], ["O", "6c", 0, 0, 0.3877]], "relaxed_in": "revPBE+D3", "starting_structure": "a calculated one from the Materials Project"}, "values": {"bulk_modulus_in_GPa": 213, "shear_modulus_in_GPa": 87, "Young's_modulus_in_GPa": 230}, "notes_on_the_results": {"notes": ["Elastic constants in GPa (atoms relaxed under strains of about 2%, x along a and y in the plane of a and b): C₁₁ = 320, C₁₂ = 122, C₁₃ = 136, C₃₃ = 540, C₄₄ = 55.8, C₁₄ = −4.6.", "A polycrystal, by Hill's mean: bulk modulus 213 GPa, shear modulus 87.1 GPa, Young's modulus 230 GPa, Poisson's ratio 0.32."]}, "run_times": {"this_calculation": ["Our DFT code, revPBE+D3 relaxation in a fixed cell for the elastic constants, 4 runs (4 atoms, 26×26×26 k-mesh): from 71 s (3 steps) to 3.6 min (4 steps) on 16 vCPUs, summing to 9.1 min."]}}